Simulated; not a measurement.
{"formula": "LaScO2S", "space_group": "P4mm", "property": "piezoelectric response", "method": {"name": "r²SCAN, from the Berry phases and stresses of strained cells, the Born charges and the vibrations at Γ, at 0 K", "program": "dft", "known_error": "In our tests of r²SCAN on three crystals like wurtzite, d₃₃ was 2 to 20% from the measured one, and a soft crystal's coefficients, or those whose electrons' and atoms' parts largely cancel, can be much further off."}, "notes": ["The coefficients are the independent ones of one domain, in Voigt's notation, with x along a and y in the plane of a and b. e is for a held strain, and d for a free crystal. Both change sign in the inverted crystal.", "The remaining notes are on the crystal's structure and ground state.", "The gap in r²SCAN is typically 20 to 30% too narrow, by our tests."], "values": {"largest_longitudinal_e_C_per_m2": 0.77, "largest_longitudinal_d_pC_per_N": 9.2, "largest_shear_d_pC_per_N": 9.9, "size_of_hydrostatic_d_pC_per_N": 5.1, "largest_longitudinal_g_mV_m_per_N": 91.9, "largest_thickness_coupling_k2_percent": 5.2, "largest_shear_thickness_coupling_k2_percent": 2.4, "largest_clamped_film_e31f_C_per_m2": 0.36, "largest_harvesting_figure_GPa": 1.3, "e_C_per_m2": {"e15": 0.23, "e31": 0.11, "e33": 0.77}, "d_pC_per_N": {"d15": 9.9, "d31": -2.0, "d33": 9.2}, "elastic_constants_GPa": {"C11": 194, "C12": 70.1, "C13": 70.4, "C33": 115, "C44": 23.3, "C66": 83.1}}, "structure": {"cell": {"a": 3.963, "c": 5.85}, "sites": [["La", "1a", 0, 0, 0], ["Sc", "1b", 0.5, 0.5, 0.35], ["O", "2c", 0.5, 0, 0.2405], ["S", "1b", 0.5, 0.5, 0.7776]], "relaxed_in": "r²SCAN", "starting_structure": "a calculated one from the Alexandria database"}, "ground_state": {"method": "r²SCAN", "program": "dft", "energy_above_hull_meV_per_atom": 29, "magnetic_order": "none"}, "notes_on_the_results": {"notes": ["The longitudinal e is largest in size along c, at +0.77 C/m². Of that, −0.57 comes from the electrons with the atoms held, and +1.34 from the atoms' shifts.", "A plate's most nearly longitudinal thickness vibration has a coupling k² of up to 5.2%, with the plate's normal along c. Along it, the static permittivity with the cell held is 10.6, and the stiffness against stretching is 115 GPa. A shear thickness vibration's k² is up to 2.4%, with the normal along (x, y, z) = (0.52, 0.52, 0.68). Its motion is along (x, y, z) = (−0.34, −0.34, 0.88), with an e of 0.34 C/m² in size and a stiffness at zero field of 40.0 GPa. The static permittivity along that normal is 13.0.", "In a film that its substrate holds in the plane, the transverse coefficient e₃₁,f, which is the charge on its faces for a stretch in the plane, is up to 0.36 C/m² in size, with the film's normal along c. With that normal, e₃₁,f is −0.36 C/m² for any stretch in the plane. Of the −0.36, +0.58 comes from the electrons with the atoms held, and −0.94 from the atoms' shifts, to which the vibration at 328 cm⁻¹ (62% Sc and 35% S, by kinetic energy) gives −0.89. The harvesting figure e₃₁,f²/ε is up to 1.3 GPa, with the normal along c, where the film's relative permittivity is 11.1.", "In size, the largest longitudinal d is 9.2 pC/N, along c. The largest voltage coefficient g of a plate with electrodes on its faces, which is d over the free crystal's permittivity, both along its normal, is 91.9 mV m/N, along c. The largest shear coefficient of any cut is 9.9 pC/N in size, with the field along any direction normal to c, and the shear in a plane that contains the field. The hydrostatic coefficient, which is the polarisation that an equal pressure on all sides gives, is 5.1 pC/N in size. For a field along the polar axis, in whichever sense gives the larger result, the least of the three principal strain coefficients is −2.0 pC/N."]}, "run_times": {"this_property": ["r²SCAN DFPT Γ-point phonons, permittivity and Born charges with their ground state (5 atoms, 96 k-points, further k-points of its own for the field's response): 36 s on 4 vCPUs (Intel Xeon).", "r²SCAN single point with Berry-phase polarisation, 5 runs (5 atoms, 245 k-points): 10 to 16 s each on 4 vCPUs (Intel Xeon), summing to 68 s.", "Together these used 6.9 vCPU-minutes."]}}